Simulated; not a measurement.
{"formula": "Ag2MgGaF7", "space_group": "Imma", "property": "electronic permittivity and Born charges", "method": {"name": "HSE06 perturbation theory, with the ions held, on the structure from r²SCAN", "program": "dft", "known_error": "In our tests of HSE06 on 19 crystals without moments, the electronic permittivity was typically 2% from the measured one, and at worst 35% too low."}, "notes": ["The indices and the reflectance, at normal incidence, hold well below the gap and above the vibrations, and the polarisability is by Clausius and Mossotti's relation. A single permittivity is a mean over directions, and the single index and the reflectance follow from the mean electronic permittivity. The principal indices are listed lowest first, and the birefringence is their spread.", "Tensors have x along a and y in the plane of a and b, and a Born tensor is that of the atom at its site's listed position, with a row for each direction of the field. An element's sites are numbered in the structure's order.", "The structure's stability wasn't tested in HSE06.", "The remaining notes are on the crystal's structure and ground state.", "r²SCAN puts Cu's and Ag's filled d levels too high, so such a compound's gap is typically 1 to 2 eV too narrow, and can close."], "values": {"electronic_permittivity": 2.34, "refractive_index": 1.53, "principal_refractive_indices": [1.525, 1.53, 1.537], "birefringence": 0.013, "reflectance_below_the_gap": 0.044, "electronic_polarisability_Å3_per_formula_unit": 10.5, "electronic_permittivity_tensor": [[2.36, 0, 0], [0, 2.34, 0], [0, 0, 2.33]], "born_charges_e": [{"site": "Ag1", "mean": 1.37, "tensor": [[1.43, 0, 0], [0, 1.26, 0.07], [0, 0.09, 1.42]]}, {"site": "Ag2", "mean": 1.35, "tensor": [[1.48, 0, -0.17], [0, 1.45, 0], [-0.16, 0, 1.12]]}, {"site": "Mg", "mean": 2.15, "tensor": [[2.02, 0, 0.08], [0, 2.19, 0], [-0.04, 0, 2.24]]}, {"site": "Ga", "mean": 3.08, "tensor": [[3.15, 0, 0], [0, 3.02, -0.26], [0, -0.32, 3.07]]}, {"site": "F1", "mean": -1.14, "tensor": [[-1.21, 0, 0], [0, -1.17, 0], [0, 0, -1.02]]}, {"site": "F2", "mean": -1.17, "tensor": [[-1.01, 0, 0], [0, -1.12, 0.18], [0, 0.19, -1.37]]}, {"site": "F3", "mean": -1.12, "tensor": [[-1.21, -0.21, -0.11], [-0.2, -1.12, -0.16], [-0.08, -0.13, -1.02]]}]}, "structure": {"cell": {"a": 7.255, "b": 10.188, "c": 7.671}, "sites": [["Ag", "4a", 0, 0, 0], ["Ag", "4c", 0.25, 0.25, 0.25], ["Mg", "4d", 0.25, 0.25, 0.75], ["Ga", "4b", 0, 0, 0.5], ["F", "4e", 0, 0.25, 0.8454], ["F", "8h", 0, 0.0919, 0.2831], ["F", "16j", 0.1882, 0.1141, 0.5744]], "relaxed_in": "r²SCAN", "starting_structure": "a calculated one from the Materials Cloud three-dimensional crystals database, as copied in the data set Massive Atomic Diversity"}, "ground_state": {"method": "r²SCAN", "program": "dft", "energy_above_hull_meV_per_atom": 0, "magnetic_order": "none"}, "run_times": {"this_property": ["HSE06 single point (22 atoms, 16 k-points): 15 s on 16 vCPUs (AMD EPYC).", "HSE06 DFPT permittivity and Born charges with their ground state (22 atoms, 16 k-points): 6.4 min on 16 vCPUs (AMD EPYC).", "Together these used 1.8 vCPU-hours."]}}